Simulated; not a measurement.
{"material": "amorphous Ge₃₁Te₃₆Se₃₃", "family": "selector and phase-change alloys", "design": {"base": "Ge", "second": "Se", "second_percent": 33, "third": "Te", "third_percent": 36, "fourth": null, "fourth_percent": 0}, "nominal_atomic_percent": {"Ge": 31.0, "Se": 33.0, "Te": 36.0}, "method": "One cell of this glass, which learned potentials quenched from the melt and DFT then relaxed. One cell's values scatter about the glass's. The melts were cooled under a load, which was chosen to bring six trial glasses near their measured densities. So fast a quench leaves more disorder than a real glass has, and the composition may really crystallise or unmix. VASP then calculated the cells in r²SCAN+rVV10 at one k-point, without spin. A cell counts as relaxed if no force is over 0.15 eV/Å. A learned potential proposes how the ions follow a strain or a field, and directions in which it slides are pinned. That can leave one cell's modulus a fifth too high. The moduli are Voigt's averages, an upper bound. Neighbours are counted within 0.4 Å of the sum of their covalent radii but not across four-membered rings, and their means are over the atoms. The mean bond length averages each kind of bond's median. The formation energy is from the elements' crystals and molecules, whose runs had their own cutoff and k-meshes, with no correction. The electrons' responses are plain r²SCAN's. The spectrum is of independent electrons on a finer mesh, with the empty bands raised by HSE06's shift. Tauc's line is fitted where α is 100,000 to 400,000 per cm. The index is at 1550 nm, from that spectrum alone. The index leaves out the defects' absorption, below the Tauc gap or under 0.25 eV in r²SCAN. A nearly gapless cell's index can be a fifth from the others'.", "check_against_measurements": {"summary": "Against measurements on chalcogenide films and glasses, this method's mean error, and its root-mean-square error in a change, were: density 3% low and 4% (32 cases, and 1 with no value); Young's modulus 14% low and 20% (32 cases); index 7% high and 11% (18 cases); dielectric constant κ 4% high and 24% (8 cases, and 2 with no value); Tauc gap 22% low and 29% (27 cases). Over amorphous materials of all sorts, they were 1% high and 2% for 50 bond lengths, and 1% high and 13% for 53 coordination numbers. Between like materials the Tauc gap did no better than predicting no change. There were too few cases to judge dielectric constant κ. No formation energy or thermal conductivity was compared.", "properties": {"density": {"bar": "met", "least_change_taken_as_resolved": "10%"}, "Young's modulus": {"bar": "missed, with an error in a change of 20%, against a bar of 13% and 44% for predicting no change", "least_change_taken_as_resolved": "22%"}, "refractive index": {"bar": "missed, with an error in a change of 11%, against a bar of 3.5% and 22% for predicting no change", "least_change_taken_as_resolved": "13%"}, "mean bond length": {"bar": "missed, with an error in a change of 2.7% among films, against a bar of 2% and 22% for predicting no change", "least_change_taken_as_resolved": "4%"}, "mean coordination number": {"bar": "missed, with an error in a change of 13% (15% among films), against a bar of 10% and 69% for predicting no change", "least_change_taken_as_resolved": "17%"}}, "failed": {"Tauc gap, between like materials": "an error in a change of 29%, against a bar of 9% and 24% for predicting no change"}}, "atoms_in_the_cell": {"Ge": 31, "Se": 33, "Te": 36}, "density_g_per_cm3": 4.795, "youngs_modulus_gpa": 17.358, "mean_coordination": 2.64, "mean_bond_length_angstrom": 2.518, "formation_energy_ev_per_atom": -0.078, "bulk_modulus_gpa": 14.005, "shear_modulus_gpa": 6.71, "failures": [], "structure_from_the_learned_potential": {"cubic_cell_side_angstrom": 14.774, "positions_angstrom": {"Ge": [[6.139, 10.487, 10.212], [2.933, 5.219, 6.235], [4.775, 12.734, 14.388], [10.763, 7.724, 9.949], [9.43, 0.399, 8.172], [12.971, 5.073, 0.022], [7.285, 13.266, 2.296], [2.748, 13.786, 8.223], [7.47, 4.375, 1.529], [6.396, 8.605, 2.437], [13.473, 10.138, 4.228], [11.841, 12.31, 13.128], [14.238, 13.797, 10.78], [8.107, 12.881, 9.577], [12.307, 8.584, 13.16], [3.528, 6.872, 9.842], [4.621, 4.248, 12.49], [8.112, 3.576, 13.001], [2.488, 12.053, 11.331], [10.141, 13.6, 4.461], [13.648, 10.88, 1.13], [7.934, 8.751, 9.619], [11.446, 1.509, 12.642], [1.474, 7.461, 3.911], [2.461, 1.615, 5.895], [8.927, 6.952, 3.366], [1.528, 4.063, 9.546], [9.207, 6.34, 6.978], [0.945, 3.015, 13.31], [9.892, 2.531, 5.821], [5.824, 1.465, 0.198]], "Se": [[12.906, 1.045, 10.745], [6.353, 2.966, 11.521], [6.587, 6.579, 3.715], [7.227, 7.359, 7.766], [10.945, 2.178, 7.943], [8.189, 2.05, 0.099], [12.942, 11.834, 11.062], [3.631, 1.202, 7.892], [8.917, 7.304, 11.334], [3.415, 7.335, 5.313], [11.937, 9.862, 2.428], [1.15, 13.704, 12.428], [13.175, 13.008, 0.21], [10.036, 9.634, 8.799], [12.901, 8.081, 10.895], [7.721, 11.878, 11.617], [10.398, 13.174, 8.864], [8.712, 8.995, 2.116], [6.844, 11.602, 8.081], [5.209, 14.766, 13.187], [0.303, 11.448, 3.006], [4.856, 6.571, 11.847], [11.032, 5.879, 8.444], [7.616, 5.591, 14.079], [2.807, 2.991, 11.58], [10.659, 10.299, 13.534], [4.096, 13.231, 10.082], [6.822, 11.864, 0.44], [14.417, 8.2, 5.25], [10.297, 7.516, 5.22], [7.534, 0.453, 9.559], [9.796, 4.996, 2.387], [1.259, 6.442, 10.209]], "Te": [[3.345, 6.821, 0.889], [6.905, 12.042, 4.588], [0.363, 5.082, 6.78], [12.562, 11.363, 6.309], [4.332, 4.849, 8.39], [3.872, 3.399, 4.638], [13.221, 5.681, 2.522], [3.2, 12.214, 6.261], [12.445, 14.631, 4.916], [8.307, 0.371, 5.709], [5.749, 0.592, 2.623], [9.891, 11.211, 5.425], [2.06, 0.668, 0.538], [14.771, 2.472, 6.085], [4.854, 10.402, 3.636], [0.579, 1.493, 2.694], [7.976, 4.222, 6.089], [9.977, 14.136, 12.984], [2.851, 12.904, 1.352], [4.366, 3.689, 0.285], [9.762, 13.82, 1.927], [12.507, 2.442, 0.092], [5.565, 8.21, 0.044], [1.262, 10.169, 9.936], [10.97, 6.608, 14.179], [0.275, 5.7, 13.263], [2.242, 9.134, 2.052], [11.559, 2.307, 3.876], [13.944, 3.793, 11.448], [0.121, 13.864, 8.296], [10.132, 3.387, 11.408], [1.116, 5.084, 2.8], [1.809, 14.221, 4.608], [14.638, 9.229, 14.152], [3.929, 10.693, 12.982], [3.493, 9.277, 8.635]]}}, "structure_relaxed_by_dft": {"cubic_cell_side_angstrom": 14.848, "positions_angstrom": {"Ge": [[6.111, 10.451, 10.359], [2.924, 5.329, 6.319], [4.773, 12.804, 14.721], [10.809, 7.747, 9.955], [9.398, 0.357, 8.211], [13.087, 5.05, 14.793], [7.405, 13.38, 2.33], [2.767, 13.953, 8.418], [7.387, 4.288, 1.39], [6.437, 8.52, 2.417], [13.547, 10.193, 4.168], [11.856, 12.3, 13.147], [14.274, 13.888, 10.888], [8.11, 12.872, 9.645], [12.319, 8.575, 13.182], [3.589, 7.097, 9.856], [4.841, 4.522, 12.588], [8.175, 3.619, 12.906], [2.452, 12.225, 11.559], [10.226, 13.633, 4.503], [13.671, 10.87, 1.09], [7.969, 8.794, 9.617], [11.538, 1.446, 12.68], [1.426, 7.417, 3.896], [2.362, 1.702, 6.08], [8.954, 6.825, 3.275], [1.604, 4.217, 9.594], [9.308, 6.398, 6.907], [1.149, 2.978, 13.228], [9.843, 2.534, 5.791], [5.837, 1.47, 0.201]], "Se": [[12.94, 1.011, 10.727], [6.405, 3.086, 11.459], [6.627, 6.56, 3.796], [7.395, 7.613, 7.547], [10.909, 2.133, 7.906], [8.187, 2.108, 14.832], [13.044, 11.865, 11.122], [3.559, 1.329, 8.086], [8.932, 7.189, 11.238], [3.369, 7.415, 5.323], [11.926, 9.964, 2.433], [1.128, 14.0, 12.513], [13.193, 12.993, 0.157], [10.115, 9.751, 8.961], [12.954, 8.03, 10.936], [7.805, 11.861, 11.7], [10.398, 13.221, 8.882], [8.75, 8.889, 2.044], [6.787, 11.591, 8.205], [5.074, 14.786, 13.391], [0.331, 11.426, 2.895], [5.001, 6.865, 11.773], [11.181, 6.014, 8.334], [7.531, 5.589, 14.016], [2.998, 3.26, 11.547], [10.666, 10.285, 13.545], [4.114, 13.295, 10.254], [6.948, 12.035, 0.436], [14.438, 8.236, 5.199], [10.502, 7.258, 5.026], [7.506, 0.375, 9.61], [9.696, 4.824, 2.238], [1.356, 6.604, 10.329]], "Te": [[3.428, 6.624, 1.101], [6.879, 12.07, 4.546], [0.344, 5.232, 6.87], [12.621, 11.381, 6.286], [4.435, 5.073, 8.402], [3.749, 3.434, 4.72], [13.314, 5.829, 2.395], [3.352, 12.541, 6.365], [12.502, 14.742, 5.007], [8.309, 0.33, 5.731], [6.114, 0.817, 2.695], [9.965, 11.237, 5.451], [2.311, 0.728, 0.846], [14.771, 2.539, 6.464], [4.894, 10.407, 3.471], [0.42, 1.418, 2.687], [7.976, 4.262, 6.198], [10.023, 14.152, 12.966], [3.297, 13.176, 1.977], [4.111, 3.441, 0.158], [9.907, 13.804, 1.946], [12.705, 2.408, 0.012], [5.546, 8.079, 0.052], [1.264, 10.301, 10.179], [11.027, 6.582, 14.247], [0.352, 5.674, 13.294], [2.217, 9.007, 1.968], [11.553, 2.275, 3.87], [14.139, 3.877, 11.405], [0.14, 13.83, 8.418], [10.212, 3.269, 11.378], [1.016, 4.942, 2.977], [1.687, 14.353, 4.817], [14.654, 9.222, 14.166], [3.789, 10.864, 13.299], [3.375, 9.477, 8.643]]}}, "run_times": ["melt and quench on a learned NEP in LAMMPS, and an anneal on PET-MAD-S 1.6, 6 runs (100 atoms): 852 to 1,208 s each on 4 vCPUs (AMD EPYC).", "r²SCAN+rVV10 relaxation in VASP, 6 runs (100 atoms): 388 to 2,035 s each on 16 vCPUs (AMD EPYC, Intel Xeon).", "r²SCAN response to a field in VASP, 3 runs (100 atoms): 2,576 to 2,954 s each on 16 vCPUs (AMD EPYC, Intel Xeon).", "r²SCAN+rVV10 force constants in VASP, 3 runs (100 atoms): 344 to 875 s each on 16 vCPUs (AMD EPYC).", "r²SCAN+rVV10 elastic constants in VASP, 6 runs (100 atoms): 863 to 1,526 s each on 16 vCPUs (AMD EPYC, Intel Xeon).", "HSE06 levels in VASP, 4 runs (100 atoms): 145 to 233 s each on 16 vCPUs (AMD EPYC, Intel Xeon).", "r²SCAN optical spectrum in VASP, 4 runs (100 atoms): 414 to 1,076 s each on 16 vCPUs (AMD EPYC, Intel Xeon).", "r²SCAN response to a field in VASP, with no result: 160 s on 16 vCPUs (AMD EPYC)."]}